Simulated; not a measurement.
{"formula": "TiCuAu2", "space_group": "Pmmn", "property": "relaxed structure and formation energy", "method": {"name": "r²SCAN", "program": "our DFT code", "known_error": "On alloys and other crystals with few anions or none in our tests, it missed measured formation enthalpies by 0.05 eV per atom and volumes by 1.5% on average. Its competing phases and elements may have used any of our builds. Put on one zero, their energies agreed within 0.13 meV per atom in nine of ten, but about one magnetic run in fifty ended in another state."}, "notes": ["A learned potential took the relaxation's first steps, and DFT finished it. No distortion of lower symmetry was looked for, except any that an order of spins or orbitals brings, so the crystal may be unstable against one.", "The values with spin–orbit coupling rest on a further run, with no atom moved. All the others leave it out. In our tests on six compounds, our DFT code and VASP differed by 0.01 eV per atom on average in the coupling's effect on the formation energy.", "The hull is built from a list of measured and predicted phases of these elements, in the same method. Most of those were relaxed by a learned potential and then loosely by DFT, which in a few left the potential's cell as it was.", "In our tests the cohesive energies of 22 transition metals missed by 0.4 eV per atom on average, and a compound carries its elements' errors in proportion.", "The states at the Fermi level are averaged over about 0.1 eV.", "The formation energy is relative to ω-Ti (lower in r²SCAN than its usual form), fcc Cu and fcc Au.", "Our list of phases has no other structure of this formula, so none was compared."], "values": {"formation_energy_eV_per_atom": -0.307, "energy_above_hull_meV_per_atom": 60, "cohesive_energy_eV_per_atom": 4.16, "band_gap_eV": 0.0, "states_at_fermi_level_per_eV_per_atom": 0.59, "unenhanced_sommerfeld_coefficient_mJ_per_K2_per_mol_of_atoms": 1.38, "density_g_per_cm3": 13.5, "volume_Å3_per_atom": 15.54, "magnetic_order": "none", "formation_energy_with_spin_orbit_eV_per_atom": -0.338, "band_gap_with_spin_orbit_eV": 0.0, "states_at_fermi_level_with_spin_orbit_per_eV_per_atom": 0.56, "dimensions_of_bonding": 3, "is_polar": false, "nearest_neighbours_Å": {"Ti–Au": 2.69, "Cu–Au": 2.7}, "neighbours": {"Ti": "8 Au (2 at 2.69, 4 at 2.78 and 2 at 2.82 Å) and 4 Cu (2 at 2.80 and 2 at 2.94 Å) [anticuboctahedron]", "Cu": "8 Au (2 at 2.70, 2 at 2.76 and 4 at 2.79 Å) and 4 Ti (2 at 2.80 and 2 at 2.94 Å) [anticuboctahedron]", "Au": "4 Ti (1 at 2.69, 2 at 2.78 and 1 at 2.82 Å), 4 Cu (1 at 2.70, 1 at 2.76 and 2 at 2.79 Å) and 4 Au (2 at 2.87, 1 at 2.90 and 1 at 2.98 Å) [anticuboctahedron]"}, "lowest_mixture_of_other_formulas": [{"formula": "TiAu2", "space_group": "Cmcm", "share_of_atoms": 0.75, "formation_energy_eV_per_atom": -0.489, "structure_is_from": "our own calculations"}, {"formula": "Cu", "share_of_atoms": 0.25}], "energy_above_that_mixture_meV_per_atom": 60}, "structure": {"origin_choice": 2, "cell": {"a": 4.565, "b": 5.88, "c": 4.633}, "sites": [["Ti", "2a", 0.25, 0.25, 0.1713], ["Cu", "2b", 0.25, 0.75, 0.1793], ["Au", "4e", 0.25, 0.5034, 0.6873]], "relaxed_in": "r²SCAN", "before_relaxation": {"source": "a calculated one from the Alexandria database", "space_group": "Pmmn", "origin_choice": 2, "cell": {"a": 4.608, "b": 5.946, "c": 4.682}, "sites": [["Ti", "2a", 0.25, 0.25, 0.1733], ["Cu", "2b", 0.25, 0.75, 0.1792], ["Au", "4e", 0.25, 0.5027, 0.6889]]}}, "notes_on_the_results": {"notes": ["No lower state came from starting with parallel or opposed spins."]}, "run_times": {"relaxation_and_ground_state": ["The learned potential PET-MAD, first guess at the structure, which DFT may not use (8 atoms): 14 s on 4 vCPUs (AMD EPYC).", "Our DFT code, r²SCAN single point, 8 runs (8 atoms): from 8 s (240 k-points, light settings) to 28 s (240 k-points, spin-polarised, light settings) on 4 vCPUs, summing to 2.1 min.", "Our DFT code, r²SCAN single point, 4 runs (16 atoms, spin-polarised, light settings): from 13 s to 25 s (both of those: 120 k-points) on 16 vCPUs, summing to 78 s.", "Our DFT code, r²SCAN relaxation (8 atoms, 300 k-points, 5 steps): 10 s on 16 vCPUs (Intel Xeon).", "Our DFT code, r²SCAN single point with band energies (8 atoms, 360 k-points, bands at 280 k-points): 13 s on 16 vCPUs (AMD EPYC).", "Our DFT code, r²SCAN single point with density of states (8 atoms, 245 k-points, 1,960-point k-mesh for the density of states): 13 s on 16 vCPUs (Intel Xeon).", "Our DFT code, r²SCAN+SOC single point with density of states (8 atoms, 245 k-points, 1,960-point k-mesh for the density of states): 48 s on 16 vCPUs (Intel Xeon).", "Together these used 52 vCPU-minutes."]}}